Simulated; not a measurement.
{"formula": "Nb2Pd9Au", "space_group": "P4/mmm", "property": "optical response and colour of a metal", "method": {"name": "r²SCAN", "program": "dft", "known_error": "In our tests on 21 metals, its reflectance near 633 nm missed the measured one by 4 percentage points in the median, but by 19 to 28 in copper, TiN and AuAl₂, and in an earlier test by 38 in VN."}, "notes": ["The spectrum is that of independent particles, without local fields or spin–orbit coupling. The free electrons' damping isn't calculated, but taken as 0.1 eV. The transitions between bands are smeared by 0.1 eV, and their lifetimes, which would smooth peaks and dips, are left out.", "A reflectance is a flat surface's at normal incidence, and the colour is that of its mirror reflection in daylight. They and ε are means over polarisations. The film is free-standing and has that mean ε, and the sunlight is AM1.5G. The sphere is far smaller than the wavelength, and a value for a range is a mean over photon energy. The dip is the lowest clear local minimum from 390 to 750 nm, and its place is only rough.", "The lowest plasmon is taken as the first energy at which ε₁ rises through zero with an ε₂ under 2, or under 5 if that zero is sharp. The strongest peak of energy loss can lie far higher. Over 8 eV ε₁ often grazes zero, so the plasmon can be many eV wide, and another zero could have counted. Its energy hasn't been tested against measurement."], "values": {"unscreened_plasma_energy_of_free_electrons_eV": 3.01, "least_unscreened_plasma_energy_over_polarisations_eV": 2.11, "polarisation_of_plasmon_and_onset": "across c", "lowest_plasmon_eV": 8.79, "interband_onset_eV": null, "reflectance_percent": {"450 nm": 61, "550 nm": 65, "633 nm": 65, "650 nm": 65}, "permittivity_at_633_nm": {"ε1": -0.15, "ε2": 40}, "dip_in_reflectance": {"wavelength_nm": 480, "reflectance_percent": 59}, "interband_ε2": {"0.5 eV": 25, "0.75 eV": 40, "1 eV": 43, "1.25 eV": 40, "1.5 eV": 50, "2 eV": 39, "3 eV": 25, "5 eV": 6.6}, "plasmonic_quality_−ε1/ε2_at_633_nm": 0.0, "colour_CIELAB": {"L*": 84, "a*": 0, "b*": 3, "C*": 3}, "sunlight_absorbed_by_an_opaque_piece_percent": 37, "daylight_through_a_10_nm_film_percent": 11, "width_of_hyperbolic_range_eV": 0.0, "absorption_of_a_small_sphere_in_water_um2_per_um3": {"400 to 700 nm": 8.7, "700 to 1350 nm": 2.3}, "mean_interband_ε2_from_800_to_2500_nm": 40}, "structure": {"cell": {"a": 3.946, "c": 11.866}, "sites": [["Nb", "2g", 0, 0, 0.3262], ["Pd", "1c", 0.5, 0.5, 0], ["Pd", "2e", 0, 0.5, 0.5], ["Pd", "2h", 0.5, 0.5, 0.3388], ["Pd", "4i", 0, 0.5, 0.1754], ["Au", "1a", 0, 0, 0]], "relaxed_in": "r²SCAN", "starting_structure": "a calculated one from the Alexandria database"}, "ground_state": {"method": "r²SCAN", "program": "dft", "energy_above_hull_meV_per_atom": 6, "magnetic_order": "none"}, "notes_on_the_results": {"notes": ["The free electrons' plasma energy is 3.01 eV (3.4 across c and 2.1 along c). The plasmon is given for light polarised across c, where the crystal conducts best. That polarisation's ε₁ first rises through zero at 0.45 eV, but with an ε₂ of 34 that is too damped to count as a plasmon. The lowest zero that is sharp, or has little loss, is the plasmon at 8.79 eV.", "Up to 8 eV, the mean ε₂ of the transitions between bands has a local peak of 51 at 1.6 eV. For light polarised across c, the ε₂ of the transitions between bands is already over 1 at 0.3 eV, the lowest energy that is looked at, so no onset is given. A clear window, in which it stays under 1 just above the plasmon, is looked for only where the plasmon lies under 5 eV.", "At 633 nm, by axis, ε is −3.5 + 36i across c and 6.5 + 50i along c.", "The absorption of a small sphere of it in water has no strong, clear peak between 0.5 and 5 eV, but rises to 78 μm² per μm³ by 5 eV. The sphere's plasmon needs ε₁ near −3.5 and a small ε₂.", "From 1.77 eV to 2.13 eV, ε₁ is negative for one polarisation and positive for another, and that is the widest of several such stretches. But to count as hyperbolic it has to be larger in size than ε₂ in both, and no such range is 0.05 eV wide. Within that stretch it comes nearest at 1.92 eV, where ε is −4.0 + 37i across c and 8.3 + 50i along c."]}, "run_times": {"this_property": ["r²SCAN single point with independent-particle optics (12 atoms, 324 k-points, 162-point k-mesh for the optics, 216 bands, k·p interpolation between the k-points): 2.6 min on 4 vCPUs (AMD EPYC)."]}}